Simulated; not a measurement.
{"formula": "Ta2O5", "space_group": "Cm", "property": "spin–orbit splittings at the band edges", "method": {"name": "r²SCAN with spin–orbit coupling", "program": "dft", "known_error": "In our tests on 11 semiconductors with no atom heavier than tellurium, r²SCAN's split-off energies were typically 5% under the measured ones (in Carrier and Wei, arXiv:cond-mat/0403409), while its gaps are usually too narrow, and its spin splittings have had only one test against measurement (Sakano et al., arXiv:1205.3005)."}, "notes": ["The bands, and so the gap, were made self-consistent with spin–orbit coupling, with no atom moved.", "Coordinates of k are in the reciprocal axes of the conventional cell.", "The remaining notes are on the crystal's structure and ground state.", "In a wide-gap oxide of Ti, V, Nb, Ta, Mo or W, the gap in r²SCAN is typically 0 to 15% below the measured edge of absorption, by our tests."], "caution": "The crystal's structure or ground state is in some doubt; see the notes after the results.", "structure": {"cell": {"a": 12.646, "b": 6.989, "c": 7.149, "beta": 121.84}, "sites": [["Ta", "2a", 0, 0, 0], ["Ta", "2a", 0.0483, 0, 0.5536], ["Ta", "2a", 0.4796, 0, 0.4523], ["Ta", "2a", 0.5438, 0, 0.0457], ["Ta", "4b", 0.2739, 0.2641, 0.0405], ["O", "2a", 0.0739, 0, 0.3191], ["O", "2a", 0.3158, 0, 0.161], ["O", "2a", 0.5091, 0, 0.7394], ["O", "2a", 0.5946, 0, 0.3662], ["O", "2a", 0.7285, 0, 0.1449], ["O", "2a", 0.8262, 0, 0.9456], ["O", "2a", 0.9562, 0, 0.7042], ["O", "4b", 0.1249, 0.208, 0.0603], ["O", "4b", 0.165, 0.1948, 0.737], ["O", "4b", 0.4239, 0.2005, 0.9943], ["O", "4b", 0.4255, 0.269, 0.3751]], "relaxed_in": "r²SCAN", "starting_structure": "a calculated one from the Materials Project"}, "values": {"r²SCAN_gap_without_the_coupling_eV": 3.6, "r²SCAN_gap_with_the_coupling_eV": 3.56, "valence_top_at": "near k = (0.71, 0, −0.71)", "conduction_bottom_at": "near k = (0, 0.42, 0.5)", "valence_spin_splitting_meV": 5, "conduction_spin_splitting_meV": 62}, "measured": ["Measured on Ta2O5 (phase not stated): band gap 4.0 eV (approximate).", "Measured on Ta2O5 (phase not stated): band gap 4.0 eV.", "Measured on Ta2O5 (phase not stated): band gap 3.9 eV."], "ground_state": {"method": "r²SCAN", "program": "dft", "energy_above_hull_meV_per_atom": 56, "magnetic_order": "none"}, "notes_on_the_results": {"notes": ["Without the coupling, neither edge is a threefold level that lies clear of the other bands, so no split-off energy is given.", "Spins at the valence edge: the band's two branches lie 5.3 meV apart. The edge is a valley away from the k-points at which time reversal makes them meet, so it has no linear coefficient.", "Spins at the conduction edge: the band's two branches lie 62 meV apart, with their spins along [2 0 −3]. The edge is a valley away from the k-points at which time reversal makes them meet, so it has no linear coefficient. Of such points the band comes nearest to the edge at the zone-boundary point k = (0.5, 0.5, −0.5), 77 meV higher, near which its branches part by 2αk, with α of 0.22 eV Å roughly along [1 0 2] and 0.06 across it.", "The remaining notes are on the crystal's structure and ground state.", "The crystal's relaxation began in space group P1 with 21 atoms in the primitive cell, and ended within 0.03 Å of the higher symmetry of space group Cm.", "The crystal lies 56 meV per atom above another structure of this formula, one built by analogy with a form of Nb₂O₅, in space group C2/c.", "Another structure of this formula, one from the Materials Project in space group C2/m, lies 42 meV per atom below the crystal."]}, "run_times": {"this_property": ["r²SCAN+SOC single point with band energies (21 atoms, 48 k-points, with a search for the band edges over many further k-points): 91 s on 16 vCPUs (AMD EPYC)."]}}